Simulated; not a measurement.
{"conductor": "NiAl (CsCl type)", "fault": "a fault with a vector of about [0.35 -0.38 0.46], which began as the antiphase boundary on (2 3 1), with the vector 1/2[1 -1 1]", "series": ["Planar faults in NiAl (CsCl type)", "The antiphase boundary on (2 3 1), with the vector 1/2[1 -1 1], in CsCl type conductors"], "method_of_the_energies": "Plane-wave PAW DFT in our DFT code, at 0 K, without vibrations or spin–orbit coupling. The periodic cell has 92 atoms, and two faults about 18 Å apart, which an inversion makes alike. r²SCAN relaxed its atoms (to 0.015 eV/Å, on a coarser mesh, and without the program's test for saddles) and its third vector. The energies are single points on a mesh of 400 k-points in the whole zone, in 2 layers along the normal, with a Gaussian smearing of 0.15 eV extrapolated to none, and with the search for lower electronic states on. Those in PBEsol and RPBE are on r²SCAN's structures, scaled evenly to each method's own bulk volume. The plane waves fade out smoothly around 480 eV in r²SCAN, 450 eV in PBEsol and 450 eV in RPBE. The fault's energy is the excess over the perfect crystal, on the same k-points in the plane, so that much of their error cancels.", "method_of_the_resistance": "Landauer transmission at zero bias between two semi-infinite perfect crystals, from plane-wave PAW DFT in our DFT code, in r²SCAN, PBEsol and LAK (the meta-GGA of Lebeda, Aschebrock and Kümmel), all on one structure. The junction's potential comes from a slab of 128 atoms, with about 15 Å or more of each crystal, k-points that span 38 Å or more, a Gaussian smearing of 0.1 eV and no search for lower electronic states. The program then solved that slab again with Fermi–Dirac occupations at 300 K, on k-points that it chose for an error of 2% in the resistance (192 inequivalent ones in r²SCAN, where the table of runs counts the first run's). Each crystal's potential comes from a bulk run of its own. The plane waves fade out smoothly around 480 eV in r²SCAN, 360 eV in PBEsol and 570 eV in LAK. The conductance per area, G, is averaged over the electrons' energies at 300 K, with the atoms at rest, and is summed over 659 inequivalent k-points in r²SCAN, which the program refined. With G₁ and G₂ the perfect crystals' ballistic conductances, the specific resistance is 1/G − (1/G₁ + 1/G₂)/2, a formula that takes the arriving electrons' directions to be randomised. 1 fΩ m² is 10⁻¹⁵ Ω m². The junction is one fault of the periodic cell, cut midway to the next on each side, and not relaxed again.", "structure_found_by": "The crystal above a plane was moved by the vector. r²SCAN relaxed that from a shaken start, in its smallest repeat. So it's the sharp fault, with no search for a wider or rebuilt one.", "tests": "For four faults in Cu, Ru and NiAl, a cell about 1.5 times as long, on finer meshes, changed the energy by under 1% and the resistance by under 3%. On 15 ordered grain boundaries in 11 conductors, 25 Å of each crystal in the slab changed the resistance by at most 0.5%. As a second code, SIESTA with TBtrans repeated 21 of our smaller general boundaries and faults in PBEsol, on the same structures and by the same formula. Of those, 9 had guests, and all were drawn at random. Our DFT code's whole resistance differed from SIESTA's by a median 0.9%, and by at most 19%.", "lab_check": "We found no usable measurement of the resistance of a boundary or fault in such a compound. On elemental metals' clean boundaries this method missed its lab check, as in earlier studies, since real polycrystals resisted up to several times as much. These energies haven't been compared with measurements.", "geometry": {"r²SCAN_lattice_constants_A": [2.864, 2.864, 2.864], "further_slide_as_it_relaxed_A": 0.6}, "doubts": ["Some of these results are doubtful; see the notes after them."], "energy_J_m2": {"r²SCAN": 0.783, "PBEsol": 0.746, "RPBE": 0.654}, "resistance": {"r²SCAN": {"specific_resistance_fOhm_m2": 0.238, "conductance_per_fOhm_m2": 0.8365, "perfect_crystal's_ballistic_conductance_per_fOhm_m2": 1.05, "percent_of_channels_reflected": 20.0, "program's_estimate_of_the_k_sum's_error_in_the_conductance_percent": 1.1}, "PBEsol": {"specific_resistance_fOhm_m2": 0.229, "conductance_per_fOhm_m2": 0.8452, "perfect_crystal's_ballistic_conductance_per_fOhm_m2": 1.05, "percent_of_channels_reflected": 19.4, "program's_estimate_of_the_k_sum's_error_in_the_conductance_percent": 0.8}, "LAK": {"specific_resistance_fOhm_m2": 0.255, "conductance_per_fOhm_m2": 0.8223, "perfect_crystal's_ballistic_conductance_per_fOhm_m2": 1.04, "percent_of_channels_reflected": 21.0, "program's_estimate_of_the_k_sum's_error_in_the_conductance_percent": 1.0}}, "its_range_across_methods_as_percent_of_their_mean": 10.7, "resistivity_that_one_such_fault_across_a_line_every_10_nm_would_add_uOhm_cm": {"r²SCAN": 2.38, "PBEsol": 2.29, "LAK": 2.55}, "copper_by_the_same_methods": {"of": "the mean of six asymmetric high-angle grain boundaries", "specific_resistance_fOhm_m2": {"r²SCAN": 0.185, "PBEsol": 0.184, "LAK": 0.19}, "this_one's_over_that": {"r²SCAN": 1.3, "PBEsol": 1.2, "LAK": 1.3}}, "the_fault": {"about": "In r²SCAN, against the perfect crystal with as many atoms. An atom is disturbed if its dozen or so nearest neighbours lie, as a root mean square, over 0.25 Å from their places on either side, where one of the wrong element counts as missing.", "repeat's_area_A2": 30.7, "excess_volume_A3_per_A2": 0.2, "disturbed_atoms_per_nm2": 39.1, "thickness_of_their_layer_A": 4.1, "change_in_pairs_within_2.67_A_per_nm2": {"Al–Al": 3.3, "Al–Ni": -26.1, "Ni–Ni": 16.3}, "shortest_distances_A": {"Al–Al": {"here": 2.66, "in_the_bulk": 2.86}, "Al–Ni": {"here": 2.44, "in_the_bulk": 2.48}, "Ni–Ni": {"here": 2.58, "in_the_bulk": 2.86}}, "roomiest_hole's_distance_to_its_atoms_A": {"here": 1.77, "in_the_bulk": 1.6}}, "structure": {"repeat_in_the_plane_A": [[4.9602, 0.0, 0.0], [-1.6534, 6.1864, 0.0]], "lower_crystal": {"fills_the_heights_below_A": -0.383, "vectors_A": [[4.9602, 0.0, 0.0], [-1.6534, 6.1864, 0.0], [-1.6534, 2.2094, 0.7654]], "atoms_A": [["Ni", 3.307, -0.442, -2.296], ["Al", 2.48, 0.0, 0.0]]}, "atoms_between_A": [["Al", 2.48, 0.0, 0.0], ["Ni", 0.0, 0.0, 0.0], ["Ni", 3.305, 2.21, 0.759], ["Al", 0.826, 2.208, 0.767], ["Ni", 1.646, 4.418, 1.523], ["Al", -0.831, 4.42, 1.535], ["Al", 4.137, 0.44, 2.29], ["Ni", 1.658, 0.443, 2.302], ["Ni", 0.0, 2.655, 3.059], ["Al", 2.48, 2.653, 3.061], ["Ni", 3.299, 4.861, 3.833], ["Al", 0.822, 4.857, 3.836], ["Ni", 3.315, 0.868, 4.57], ["Al", 0.824, 0.882, 4.594], ["Al", -0.829, 3.109, 5.357], ["Ni", 1.659, 3.091, 5.363], ["Al", 2.483, 5.293, 6.157], ["Ni", 0.004, 5.316, 6.161], ["Al", 2.505, 1.317, 6.835], ["Ni", -0.02, 1.344, 6.844], ["Al", 0.839, 3.531, 7.628], ["Ni", 3.31, 3.488, 7.67], ["Al", -0.886, 5.809, 8.384], ["Ni", 1.606, 5.811, 8.462], ["Ni", -0.271, 1.939, 9.339], ["Al", 2.222, 1.94, 9.417], ["Ni", 2.985, 4.262, 10.131], ["Al", 0.496, 4.218, 10.173], ["Ni", 3.009, 0.219, 10.957], ["Al", 0.484, 0.246, 10.966], ["Ni", 1.331, 2.433, 11.64], ["Al", 3.813, 2.456, 11.644], ["Ni", -0.324, 4.658, 12.438], ["Al", 2.164, 4.64, 12.444], ["Al", 2.165, 0.681, 13.207], ["Ni", 4.634, 0.695, 13.231], ["Al", 0.513, 2.892, 13.965], ["Ni", 2.997, 2.889, 13.968], ["Al", -1.145, 5.096, 14.74], ["Ni", 1.335, 5.094, 14.742], ["Ni", 1.331, 1.12, 15.499], ["Al", 3.812, 1.123, 15.511], ["Al", 2.167, 3.33, 16.266], ["Ni", -0.311, 3.331, 16.278], ["Al", 0.509, 5.542, 17.034], ["Ni", 2.991, 5.539, 17.042], ["Al", 0.509, 1.563, 17.801], ["Ni", 2.989, 1.563, 17.801]], "upper_crystal": {"fills_the_heights_above_A": 18.184, "vectors_A": [[4.9602, 0.0, 0.0], [-1.6534, 6.1864, 0.0], [-1.6534, 2.2094, 0.7654]], "atoms_A": [["Ni", 1.336, 1.121, 15.505], ["Al", 0.509, 1.563, 17.801]]}}, "notes_on_the_results": {"doubts": ["Its two sides slid by a further 0.6 Å, so its vector is now about [0.35 -0.38 0.46] in the conventional cell's three vectors, and its values aren't those of the ideal antiphase boundary."]}, "run_times": ["r²SCAN relaxation of the bulk, in our DFT code (2 atoms): 6 s on 16 vCPUs (AMD EPYC).", "r²SCAN relaxation of the faulted cell, in our DFT code (92 atoms): 15 s on one H200.", "r²SCAN single points of the grains' perfect crystals, in our DFT code, 2 runs (2 atoms): 9 to 23 s each on one H200.", "r²SCAN single point of the bicrystal, in our DFT code (92 atoms): 54 s on one H100.", "PBEsol relaxation of the bulk, in our DFT code (2 atoms): 6 s on 16 vCPUs (AMD EPYC).", "PBEsol single point of the bicrystal, in our DFT code (92 atoms): 33 s on one H200.", "PBEsol single points of the grains' perfect crystals, in our DFT code (2 atoms): 19 s on one H200.", "RPBE relaxation of the bulk, in our DFT code (2 atoms): 6 s on 16 vCPUs (AMD EPYC).", "RPBE single point of the bicrystal, in our DFT code (92 atoms): 37 s on one H200.", "RPBE single points of the grains' perfect crystals, in our DFT code (2 atoms): 22 s on one H100.", "r²SCAN transmission in our DFT code (128 atoms): 205 s on one H200.", "PBEsol transmission in our DFT code (128 atoms): 127 s on one H200.", "LAK transmission in our DFT code (128 atoms): 275 s on one H100."]}